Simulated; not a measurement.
{"fragment": "Cl", "formula": "Cl", "covered_by": "PF3*, 5 in the cell, or 4.3 a nm²", "face": "CoSi(100)", "about": "Part of a network of reactions for the thermal atomic layer deposition of CoSi on itself. The slab was cut from the crystal at rev-vdW-DF2's lattice (a = 4.419 Å), and is 7.5 Å thick, with its lowest 50% of atoms held and Co and Si outermost. In rev-vdW-DF2 it had the lowest surface energy, by only 1 to 3%, of 29 endings of 6 low-index faces that aren't polar, each in its smallest cell, at chemical potentials midway between those of the film's equilibria with its two neighbouring solids. In rev-vdW-DF2's tests of this slab with Cl, CO and an adatom, a finer k-mesh than the energies' moved an energy of adsorption by up to 0.008 eV (0.5%), a wider cell (where the site was the same) by 0.005 eV (0.3%), and more held layers by 0.01 eV (0.7%), where the percentages are of those energies' mean size. The clean slab has no moment in rev-vdW-DF2, but r²SCAN+rVV10 has a magnetic state that is 20 meV an atom lower, which isn't used.", "method": "Plane-wave PAW DFT in our DFT code. rev-vdW-DF2 made the structures and vibrations, from starts that learned potentials proposed, and r²SCAN+rVV10, optB88-vdW and RPBE are single points on those structures. optB88-vdW is close kin to rev-vdW-DF2, so their agreement shows little. RPBE has no dispersion, so it binds large fragments too weakly, to the slab and to each other. A star marks what is adsorbed. Energies are electronic, with no zero-point energy unless they say so. PET-MAD ran with D3 dispersion. The slab is Co48Si48, with its lowest 48 atoms held, in a cell of 1.17 nm² by 25 Å, with a dipole correction. Its k-mesh is 2×2 shifted for structures and 3×3 for energies, which are extrapolated from a Gaussian smearing of 0.2 eV. Each energy had a search for lower electronic states. rev-vdW-DF2's also tested for a magnet, and the other methods have spin only where it found one. In a bond or a structure the slab's atoms are marked (s) and the layer's (l), and z is from the slab's highest atom under the layer alone. Atoms count as bonded within 1.22 times the sum of their covalent radii plus 0.1 Å, and hollows of different stacking aren't told apart. Wavenumbers are with the slab held still, so by the reduced mass the stretch of a bond to one of its atoms is too low, by up to about half where that atom is much the lighter. The layer is held still too, so the stretch of a heavy atom's bond to one of its light atoms can be several times too low. The layer's copies are spectators, and whatever the equation names is added to them. Every structure has that same count, which stay whole on the slab but are arranged anew, and its energy is taken against the layer alone, as its own search arranged it, which needn't be the lowest way. What is added can squeeze the spectators into the rest of a small cell, which can cost more than on a wide face at this coverage. Only a metal atom that is added, bare or in a complex, may bond to spectators, and not if one of its ligands is their like. Any other bond to one counts as another species, and so as another step. Whether such a layer would form, or last at a process's temperature, isn't tested here.", "the_layer_alone_in_rev-vdW-DF2": {"copies_by_their_bonds": {"P to 1 Co": 5}}, "known_errors": ["Against 9 binding energies of H, O and small molecules on Ru, Rh and Ir, derived from measurements, the mean absolute error was 0.33 eV (29% of the mean size) in rev-vdW-DF2, 0.49 (43%) in r²SCAN+rVV10, 0.33 (29%) in optB88-vdW and 0.29 (25%) in RPBE. In rev-vdW-DF2, all of them were too strong. RPBE's error is mostly that of NH₃ and two alkanes, which it binds too weakly or not at all. In rev-vdW-DF2, 7 differences between them of over 0.2 eV (0.61 on average) were 25% off, and 100% had the right sign. So rev-vdW-DF2 missed our pass mark (0.2 eV and 25%, with differences under 50% off and 85% right in sign). Trends between faces are barely tested. No measured case had a halogen, a precursor or a large ligand, or was on Mo or a compound.", "That check is of clean faces. Among spectators only two values were checked, water's binding among O on Ru and CO's barrier to burning among O on Rh (with 0.44 of a layer, against the measured 0.5), and the mean absolute error was 0.18 eV (20% of the mean size) in rev-vdW-DF2, 0.33 (37%) in r²SCAN+rVV10, 0.18 (21%) in optB88-vdW and 0.27 (30%) in RPBE. These are too few for a pass.", "A lower arrangement may exist. A fragment that is no step's reactant has seldom had such a start.", "Of 161 random states and tops on covered faces, a search twice as long from another seed found one lower by over 0.1 eV for 29 (18%), by 1.12 eV at most, and only a higher one for 25. It found one for 1 of the 2 that had none.", "In 14 random cases with no spin in the narrower cells, VASP's r²SCAN+rVV10 gave the saddles' heights over their two ends within 0.008 eV of this program's on average (1.0% of their mean size), and 0.04 eV at worst."], "search": "The learned potential PET-MAD relaxed 68 starts, and then 32 changes to the lowest. Another learned potential relaxed the lowest again. DFT relaxed 5 of the proposed structures.", "reaction": "Cl(g) → Cl*", "its_energy_eV": {"covered": {"rev-vdW-DF2": -3.43, "r²SCAN+rVV10": -3.56, "optB88-vdW": -3.41, "RPBE": -2.79, "range": "0.77 eV, 23% of their mean size (0.15 eV without RPBE)", "signs": "agree"}, "clean": {"rev-vdW-DF2": -3.45, "r²SCAN+rVV10": -3.55, "optB88-vdW": -3.41, "RPBE": -3.01}}, "rise_from_the_clean_face_eV": {"rev-vdW-DF2": 0.02, "r²SCAN+rVV10": -0.01, "optB88-vdW": 0.0, "RPBE": 0.22, "range": "0.23 eV, of values near zero (0.03 eV without RPBE)", "signs": "too near zero to tell"}, "in_rev-vdW-DF2": {"bonded": "Cl to 1 Co and 1 Si", "bonded_on_the_clean_face": "Cl to 1 Co and 1 Si", "bonds_to_the_slab_Å": {"Cl1–Si(s)": [2.21], "Cl1–Co(s)": [2.38]}, "bader_charge_e": -0.62, "work_function_eV": {"the_layer_alone": 5.52, "with_it": 5.55}, "wavenumbers_cm-1": "111 148 263", "to_the_nearest_spectators_Å": ["Cl1–F(l) 3.04", "Cl1–F(l) 3.34", "Cl1–P(l) 3.60"], "structure_Å": "Cl1 0.00 0.00 1.86; Si(s) 0.69 -0.90 -0.04; Co(s) -0.40 1.27 -0.12; F(l) -2.79 -0.67 2.86; F(l) -0.15 -3.26 2.59; P(l) 3.19 -1.67 2.00"}, "run_times": ["a search for a fragment's layers with the learned potential PET-MAD (132 atoms): 3,594 s on 16 vCPUs (AMD EPYC).", "anneals by molecular dynamics, and relaxations with a learned potential, and not DFT (116 atoms): 90 s on one shared H100.", "relaxations with a learned potential, and not DFT, 2 runs (116 to 117 atoms): 1 to 2 s each on one shared H100.", "rev-vdW-DF2 relaxation of a slab in our DFT code, 9 runs (116 to 117 atoms): 71 to 292 s each on 16 vCPUs (AMD EPYC, Intel Xeon).", "rev-vdW-DF2 single point on a slab in our DFT code, with a search for lower electronic states, 3 runs (116 to 117 atoms): 25 to 1,790 s each on 16 vCPUs (AMD EPYC, Intel Xeon).", "a search for a fragment's poses with the learned potential PET-MAD (97 atoms): 96 s on 16 vCPUs (AMD EPYC).", "a search for a fragment's poses among spectators with the learned potential PET-MAD (117 atoms): 442 s on 16 vCPUs (AMD EPYC).", "r²SCAN+rVV10 single point on a slab in our DFT code, with a search for lower electronic states, 2 runs (116 to 117 atoms): 198 to 342 s each on 16 vCPUs (AMD EPYC, Intel Xeon).", "optB88-vdW single point on a slab in our DFT code, with a search for lower electronic states, 2 runs (116 to 117 atoms): 99 to 203 s each on 16 vCPUs (AMD EPYC, Intel Xeon).", "RPBE single point on a slab in our DFT code, with a search for lower electronic states, 2 runs (116 to 117 atoms): 47 to 82 s each on 16 vCPUs (AMD EPYC, Intel Xeon).", "rev-vdW-DF2 force constants of an adsorbate by finite differences in our DFT code (117 atoms): 329 s on 16 vCPUs (Intel Xeon)."]}